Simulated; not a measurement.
{"formula": "Li2C6H4O8S2·2H2O", "space_group": "P-1", "property": "infrared spectrum", "method": {"name": "r²SCAN+rVV10, from the harmonic vibrations at Γ and the Born charges, with the response to a field in r²SCAN", "program": "dft", "known_error": "In our tests of r²SCAN on 200 measured infrared and Raman lines of 41 crystals, half of the frequencies were within 1.6% and nine in ten within 7%, soft ones worst, but no intensity was compared with a measurement."}, "notes": ["By symmetry, the optical modes are 42Ag, seen in Raman spectra alone; and 39Au, seen in infrared spectra alone.", "Only a few kinds of bond are examined in naming a mode's motion, so it may also stretch others.", "The lines are at their harmonic, transverse frequencies. Stability away from Γ wasn't calculated. Intensities are areas, averaged over directions and for a mole of the formula as it's written. A relative one has the largest as 100, and is null where symmetry forbids the line. Only the main shares of the kinetic energy are given.", "Harmonic stretches of bonds to H lie several per cent above the real ones.", "The remaining notes are on the crystal's structure and ground state.", "The gap in r²SCAN+rVV10 is typically 20 to 30% too narrow, by our tests."], "structure": {"cell": {"a": 4.686, "b": 7.057, "c": 8.341, "alpha": 92.62, "beta": 95.51, "gamma": 101.29}, "sites": [["Li", "2i", 0.1804, 0.3529, 0.4726], ["H", "2i", 0.0032, 0.0753, 0.2818], ["H", "2i", 0.2344, 0.9757, 0.6078], ["H", "2i", 0.3348, 0.8078, 0.9541], ["H", "2i", 0.3718, 0.7324, 0.6853], ["C", "2i", 0.4065, 0.6729, 0.9729], ["C", "2i", 0.4048, 0.5984, 0.1241], ["C", "2i", 0.5022, 0.5744, 0.8471], ["O", "2i", 0.11, 0.8623, 0.6471], ["O", "2i", 0.0796, 0.5903, 0.3586], ["O", "2i", 0.1892, 0.8893, 0.2162], ["O", "2i", 0.4387, 0.2068, 0.5987], ["O", "2i", 0.5074, 0.641, 0.6972], ["S", "2i", 0.298, 0.7291, 0.2853]], "relaxed_in": "r²SCAN+rVV10", "starting_structure": "a measured one from the Crystallography Open Database"}, "values": {"infrared_active_lines": 39, "strongest_line_cm-1": 3181, "its_intensity_km_per_mol": 5232, "total_intensity_km_per_mol": 20028, "highest_polar_longitudinal_frequency_cm-1": 3567, "lines": [{"frequency_cm-1": 72, "symmetry": "Ag", "relative_intensity": null, "raman_active": true, "kinetic_energy": "O 68%, S 20%", "motion": "turns C₆H₄O₈S₂ groups"}, {"frequency_cm-1": 86, "symmetry": "Ag", "relative_intensity": null, "raman_active": true, "kinetic_energy": "O 64%", "motion": "turns C₆H₄O₈S₂ groups"}, {"frequency_cm-1": 117, "symmetry": "Au", "relative_intensity": 0, "raman_active": false, "kinetic_energy": "O 57%, C 35%", "motion": "bends C₆H₄O₈S₂ groups"}, {"frequency_cm-1": 122, "symmetry": "Ag", "relative_intensity": null, "raman_active": true, "kinetic_energy": "O 66%, S 19%", "motion": "turns C₆H₄O₈S₂ groups"}, {"frequency_cm-1": 139, "symmetry": "Au", "relative_intensity": 0, "raman_active": false, "kinetic_energy": "O 92%", "motion": "bends C₆H₄O₈S₂ groups"}, {"frequency_cm-1": 149, "symmetry": "Ag", "relative_intensity": null, "raman_active": true, "kinetic_energy": "O 88%"}, {"frequency_cm-1": 161, "symmetry": "Au", "relative_intensity": 0, "raman_active": false, "kinetic_energy": "O 74%"}, {"frequency_cm-1": 178, "symmetry": "Ag", "relative_intensity": null, "raman_active": true, "kinetic_energy": "O 69%, C 16%"}, {"frequency_cm-1": 185, "symmetry": "Au", "relative_intensity": 0, "raman_active": false, "kinetic_energy": "O 74%", "motion": "shifts H₂O groups"}, {"frequency_cm-1": 190, "symmetry": "Ag", "relative_intensity": null, "raman_active": true, "kinetic_energy": "O 65%, C 27%", "motion": "bends C₆H₄O₈S₂ groups"}, {"frequency_cm-1": 199, "symmetry": "Ag", "relative_intensity": null, "raman_active": true, "kinetic_energy": "O 82%"}, {"frequency_cm-1": 216, "symmetry": "Au", "relative_intensity": 0, "raman_active": false, "kinetic_energy": "O 73%, C 19%", "motion": "bends C₆H₄O₈S₂ groups"}, {"frequency_cm-1": 240, "symmetry": "Au", "relative_intensity": 4, "raman_active": false, "kinetic_energy": "O 79%"}, {"frequency_cm-1": 245, "symmetry": "Ag", "relative_intensity": null, "raman_active": true, "kinetic_energy": "O 61%, S 20%", "motion": "bends C₆H₄O₈S₂ groups"}, {"frequency_cm-1": 248, "symmetry": "Ag", "relative_intensity": null, "raman_active": true, "kinetic_energy": "O 73%"}, {"frequency_cm-1": 274, "symmetry": "Au", "relative_intensity": 3, "raman_active": false, "kinetic_energy": "O 62%, Li 18%"}, {"frequency_cm-1": 292, "symmetry": "Au", "relative_intensity": 4, "raman_active": false, "kinetic_energy": "Li 37%, O 34%, C 17%", "motion": "bends C₆H₄O₈S₂ groups"}, {"frequency_cm-1": 301, "symmetry": "Ag", "relative_intensity": null, "raman_active": true, "kinetic_energy": "O 64%, C 18%", "motion": "bends C₆H₄O₈S₂ groups"}, {"frequency_cm-1": 324, "symmetry": "Ag", "relative_intensity": null, "raman_active": true, "kinetic_energy": "Li 75%"}, {"frequency_cm-1": 333, "symmetry": "Au", "relative_intensity": 2, "raman_active": false, "kinetic_energy": "O 44%, Li 29%, C 19%", "motion": "bends C₆H₄O₈S₂ groups"}, {"frequency_cm-1": 344, "symmetry": "Ag", "relative_intensity": null, "raman_active": true, "kinetic_energy": "O 45%, Li 26%, C 19%", "motion": "bends C₆H₄O₈S₂ groups"}, {"frequency_cm-1": 357, "symmetry": "Ag", "relative_intensity": null, "raman_active": true, "kinetic_energy": "O 75%", "motion": "bends C₆H₄O₈S₂ groups"}, {"frequency_cm-1": 359, "symmetry": "Au", "relative_intensity": 4, "raman_active": false, "kinetic_energy": "O 62%, Li 21%", "motion": "bends C₆H₄O₈S₂ groups"}, {"frequency_cm-1": 373, "symmetry": "Au", "relative_intensity": 1, "raman_active": false, "kinetic_energy": "O 55%, Li 31%", "motion": "bends C₆H₄O₈S₂ groups"}, {"frequency_cm-1": 379, "symmetry": "Au", "relative_intensity": 5, "raman_active": false, "kinetic_energy": "Li 57%, O 26%"}, {"frequency_cm-1": 385, "symmetry": "Ag", "relative_intensity": null, "raman_active": true, "kinetic_energy": "Li 63%, O 27%"}, {"frequency_cm-1": 416, "symmetry": "Au", "relative_intensity": 1, "raman_active": false, "kinetic_energy": "Li 42%, O 41%"}, {"frequency_cm-1": 426, "symmetry": "Ag", "relative_intensity": null, "raman_active": true, "kinetic_energy": "Li 53%, O 36%"}, {"frequency_cm-1": 449, "symmetry": "Ag", "relative_intensity": null, "raman_active": true, "kinetic_energy": "C 53%, O 34%", "motion": "bends C₆H₄O₈S₂ groups"}, {"frequency_cm-1": 459, "symmetry": "Au", "relative_intensity": 0, "raman_active": false, "kinetic_energy": "C 57%, H 21%, O 21%", "motion": "bends C₆H₄O₈S₂ groups"}, {"frequency_cm-1": 483, "symmetry": "Au", "relative_intensity": 13, "raman_active": false, "kinetic_energy": "H 51%, O 25%"}, {"frequency_cm-1": 484, "symmetry": "Ag", "relative_intensity": null, "raman_active": true, "kinetic_energy": "H 56%, O 24%", "motion": "turns H₂O groups"}, {"frequency_cm-1": 498, "symmetry": "Au", "relative_intensity": 5, "raman_active": false, "kinetic_energy": "O 49%, C 26%", "motion": "bends C₆H₄O₈S₂ groups"}, {"frequency_cm-1": 509, "symmetry": "Ag", "relative_intensity": null, "raman_active": true, "kinetic_energy": "O 43%, H 29%, C 25%", "motion": "bends C₆H₄O₈S₂ groups"}, {"frequency_cm-1": 538, "symmetry": "Au", "relative_intensity": 2, "raman_active": false, "kinetic_energy": "O 54%, H 16%", "motion": "bends C₆H₄O₈S₂ groups"}, {"frequency_cm-1": 543, "symmetry": "Ag", "relative_intensity": null, "raman_active": true, "kinetic_energy": "O 68%", "motion": "bends C₆H₄O₈S₂ groups"}, {"frequency_cm-1": 562, "symmetry": "Ag", "relative_intensity": null, "raman_active": true, "kinetic_energy": "O 57%, S 17%", "motion": "bends C₆H₄O₈S₂ groups"}, {"frequency_cm-1": 564, "symmetry": "Au", "relative_intensity": 0, "raman_active": false, "kinetic_energy": "O 66%", "motion": "bends C₆H₄O₈S₂ groups"}, {"frequency_cm-1": 607, "symmetry": "Ag", "relative_intensity": null, "raman_active": true, "kinetic_energy": "O 36%, C 34%, S 21%", "motion": "bends C₆H₄O₈S₂ groups"}, {"frequency_cm-1": 622, "symmetry": "Ag", "relative_intensity": null, "raman_active": true, "kinetic_energy": "H 77%", "motion": "turns H₂O groups"}, {"frequency_cm-1": 624, "symmetry": "Au", "relative_intensity": 12, "raman_active": false, "kinetic_energy": "H 52%, O 22%, S 21%"}, {"frequency_cm-1": 669, "symmetry": "Ag", "relative_intensity": null, "raman_active": true, "kinetic_energy": "C 33%, O 32%, H 19%", "motion": "bends C₆H₄O₈S₂ groups"}, {"frequency_cm-1": 674, "symmetry": "Au", "relative_intensity": 4, "raman_active": false, "kinetic_energy": "C 30%, H 26%, S 24%", "motion": "bends C₆H₄O₈S₂ groups"}, {"frequency_cm-1": 690, "symmetry": "Au", "relative_intensity": 3, "raman_active": false, "kinetic_energy": "C 63%", "motion": "bends C₆H₄O₈S₂ groups"}, {"frequency_cm-1": 731, "symmetry": "Ag", "relative_intensity": null, "raman_active": true, "kinetic_energy": "C 76%, H 21%", "motion": "bends C₆H₄O₈S₂ groups"}, {"frequency_cm-1": 745, "symmetry": "Ag", "relative_intensity": null, "raman_active": true, "kinetic_energy": "C 68%"}, {"frequency_cm-1": 750, "symmetry": "Au", "relative_intensity": 8, "raman_active": false, "kinetic_energy": "H 89%", "motion": "turns H₂O groups"}, {"frequency_cm-1": 787, "symmetry": "Ag", "relative_intensity": null, "raman_active": true, "kinetic_energy": "H 89%", "motion": "bends C₆H₄O₈S₂ groups"}, {"frequency_cm-1": 835, "symmetry": "Au", "relative_intensity": 2, "raman_active": false, "kinetic_energy": "C 41%, O 39%, H 18%"}, {"frequency_cm-1": 877, "symmetry": "Au", "relative_intensity": 13, "raman_active": false, "kinetic_energy": "H 87%", "motion": "bends C₆H₄O₈S₂ groups"}, {"frequency_cm-1": 887, "symmetry": "Ag", "relative_intensity": null, "raman_active": true, "kinetic_energy": "H 68%, C 31%", "motion": "bends C₆H₄O₈S₂ groups"}, {"frequency_cm-1": 894, "symmetry": "Au", "relative_intensity": 3, "raman_active": false, "kinetic_energy": "H 68%, C 30%", "motion": "bends C₆H₄O₈S₂ groups"}, {"frequency_cm-1": 909, "symmetry": "Ag", "relative_intensity": null, "raman_active": true, "kinetic_energy": "H 90%", "motion": "turns H₂O groups"}, {"frequency_cm-1": 983, "symmetry": "Ag", "relative_intensity": null, "raman_active": true, "kinetic_energy": "C 55%, O 43%"}, {"frequency_cm-1": 1025, "symmetry": "Au", "relative_intensity": 13, "raman_active": false, "kinetic_energy": "O 81%", "motion": "stretches S–O symmetrically"}, {"frequency_cm-1": 1080, "symmetry": "Ag", "relative_intensity": null, "raman_active": true, "kinetic_energy": "O 53%, C 25%, S 21%", "motion": "stretches S–O symmetrically"}, {"frequency_cm-1": 1111, "symmetry": "Au", "relative_intensity": 5, "raman_active": false, "kinetic_energy": "C 51%, H 38%"}, {"frequency_cm-1": 1140, "symmetry": "Au", "relative_intensity": 25, "raman_active": false, "kinetic_energy": "O 56%, S 42%", "motion": "stretches S–O antisymmetrically"}, {"frequency_cm-1": 1157, "symmetry": "Ag", "relative_intensity": null, "raman_active": true, "kinetic_energy": "O 56%, S 41%", "motion": "stretches S–O antisymmetrically"}, {"frequency_cm-1": 1222, "symmetry": "Au", "relative_intensity": 11, "raman_active": false, "kinetic_energy": "C 56%, H 26%, O 16%"}, {"frequency_cm-1": 1231, "symmetry": "Ag", "relative_intensity": null, "raman_active": true, "kinetic_energy": "H 75%, C 18%", "motion": "bends C₆H₄O₈S₂ groups"}, {"frequency_cm-1": 1248, "symmetry": "Au", "relative_intensity": 19, "raman_active": false, "kinetic_energy": "O 51%, S 42%", "motion": "stretches S–O antisymmetrically"}, {"frequency_cm-1": 1256, "symmetry": "Ag", "relative_intensity": null, "raman_active": true, "kinetic_energy": "O 50%, S 38%", "motion": "stretches S–O antisymmetrically"}, {"frequency_cm-1": 1316, "symmetry": "Au", "relative_intensity": 0, "raman_active": false, "kinetic_energy": "C 71%, H 26%", "motion": "stretches C–C antisymmetrically"}, {"frequency_cm-1": 1317, "symmetry": "Ag", "relative_intensity": null, "raman_active": true, "kinetic_energy": "C 68%, O 25%", "motion": "stretches C–O"}, {"frequency_cm-1": 1412, "symmetry": "Au", "relative_intensity": 0, "raman_active": false, "kinetic_energy": "C 85%", "motion": "stretches C–C antisymmetrically"}, {"frequency_cm-1": 1433, "symmetry": "Ag", "relative_intensity": null, "raman_active": true, "kinetic_energy": "H 71%, C 24%", "motion": "bends C₆H₄O₈S₂ groups"}, {"frequency_cm-1": 1450, "symmetry": "Au", "relative_intensity": 22, "raman_active": false, "kinetic_energy": "C 66%, H 26%"}, {"frequency_cm-1": 1556, "symmetry": "Au", "relative_intensity": 0, "raman_active": false, "kinetic_energy": "H 50%, C 46%"}, {"frequency_cm-1": 1632, "symmetry": "Ag", "relative_intensity": null, "raman_active": true, "kinetic_energy": "C 84%", "motion": "stretches C–C"}, {"frequency_cm-1": 1642, "symmetry": "Ag", "relative_intensity": null, "raman_active": true, "kinetic_energy": "C 86%", "motion": "stretches C–C"}, {"frequency_cm-1": 1671, "symmetry": "Ag", "relative_intensity": null, "raman_active": true, "kinetic_energy": "H 88%", "motion": "bends H₂O groups"}, {"frequency_cm-1": 1681, "symmetry": "Au", "relative_intensity": 16, "raman_active": false, "kinetic_energy": "H 93%", "motion": "bends H₂O groups"}, {"frequency_cm-1": 3181, "symmetry": "Au", "relative_intensity": 100, "raman_active": false, "kinetic_energy": "H 94%", "motion": "stretches O–H"}, {"frequency_cm-1": 3194, "symmetry": "Ag", "relative_intensity": null, "raman_active": true, "kinetic_energy": "H 92%", "motion": "stretches C–H"}, {"frequency_cm-1": 3194, "symmetry": "Au", "relative_intensity": 3, "raman_active": false, "kinetic_energy": "H 92%", "motion": "stretches C–H"}, {"frequency_cm-1": 3194, "symmetry": "Ag", "relative_intensity": null, "raman_active": true, "kinetic_energy": "H 93%", "motion": "stretches O–H"}, {"frequency_cm-1": 3420, "symmetry": "Ag", "relative_intensity": null, "raman_active": true, "kinetic_energy": "H 94%", "motion": "stretches O–H"}, {"frequency_cm-1": 3427, "symmetry": "Au", "relative_intensity": 45, "raman_active": false, "kinetic_energy": "H 94%", "motion": "stretches O–H"}, {"frequency_cm-1": 3550, "symmetry": "Au", "relative_intensity": 33, "raman_active": false, "kinetic_energy": "H 95%", "motion": "stretches O–H"}, {"frequency_cm-1": 3551, "symmetry": "Ag", "relative_intensity": null, "raman_active": true, "kinetic_energy": "H 95%", "motion": "stretches O–H"}]}, "ground_state": {"method": "r²SCAN+rVV10", "program": "dft", "energy_above_hull_meV_per_atom": 126, "magnetic_order": "none"}, "notes_on_the_results": {"notes": ["The Born charges, as means over directions and each element's atoms, are 1.22 for Li, 0.55 for H, 0.05 for C, −1.36 for O and 3.24 for S. A line's dipole needn't follow from the mean Born charges, since their principal values run from 0.95 to 1.57 for Li, from 0.06 to 1.50 for H, from −0.55 to 1.92 for C and from −2.41 to −0.52 for O."]}, "run_times": {"this_property": ["r²SCAN+rVV10 finite-difference Γ-point phonons with their ground state (28 atoms, 40 k-points): 4.5 min on 16 vCPUs (AMD EPYC).", "r²SCAN DFPT permittivity and Born charges with their ground state (28 atoms, 40 k-points, further k-points of its own for the field's response): 17 s on 16 vCPUs (AMD EPYC).", "Together these used 76 vCPU-minutes."]}}